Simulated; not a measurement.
{"formula": "Ho5Au2Sb", "space_group": "I4/mcm", "property": "Mössbauer parameters", "of": {"nucleus": "197Au"}, "method": {"name": "r²SCAN", "program": "our DFT code", "known_error": "Those of linear gold(I) were 11 to 38% too small, and those of square-planar gold(III) up to 1.9 mm/s off, most of all where the measured one is near zero."}, "notes": ["Spin–orbit coupling is left out, which can move the gradients at and beside Au and Sb. In our tests it moved some heavy elements' by next to nothing, and Bi's in Bi₂Se₃ by over half.", "The line was fitted to shifts from −1.47 to +2.45 mm/s, so one outside that range may be further off.", "The remaining notes are on the crystal's structure and ground state.", "Ho is calculated as trivalent, with its 4f electrons held in the core, so their moment and levels are left out. Its PAW file is pslibrary's, regenerated with an added f projector that was set by agreement with VASP.", "The ground state's values with spin–orbit coupling are our DFT code's without it, plus the changes that VASP finds in r²SCAN, since our DFT code can't add it with our PAW files that hold 4f electrons in the core."], "structure": {"cell": {"a": 8.001, "c": 12.876}, "sites": [["Ho", "4c", 0, 0, 0], ["Ho", "16l", 0.1553, 0.6553, 0.142], ["Au", "8h", 0.3627, 0.8627, 0], ["Sb", "4a", 0, 0, 0.25]], "relaxed_in": "r²SCAN", "starting_structure": "a calculated one from the Materials Project"}, "values": {"sites": {"Au": {"isomer_shift_mm_per_s": null, "quadrupole_splitting_mm_per_s": -1.91, "Vzz_1e21_V_per_m2": -16.7, "asymmetry": 0.7, "Vzz_axis": "at right angles to c"}}}, "ground_state": {"method": "r²SCAN", "program": "our DFT code", "energy_above_hull_meV_per_atom": null, "magnetic_order_without_4f_moments": "none"}, "notes_on_the_results": {"notes": ["The parameters are for atoms at rest. Velocities are for the γ ray of 77.3 keV. The splitting has the sign of eQVzz, for the ground level's tabulated quadrupole moment Q of +547 mb (Stone, IAEA, INDC(NDS)-0833, 2021).", "At Au the isomer shift comes out as +6.79 mm/s.", "By Löwdin's projections in our DFT code, Au's d orbitals hold 9.49 electrons, and dxy + dx²−y² − (dxz + dyz)/2 − dz² is +0.02, with z along the axis of Vzz. These counts move charge from anions to cations, so they compare only between sites with like neighbours, and to about 0.03 electron. A positive imbalance makes Vzz more positive, but uneven p orbitals, which aren't counted, often outweigh it.", "The isomer shift is against a source in Pt, from the density at the nucleus by a straight line that is fitted to the measured shifts of 12 sites. It misses those by nearly a fifth of their range, so the shift isn't given as a value. Any hyperfine field from the 4f moments of Ho is left out.", "The remaining notes are on the crystal's structure and ground state.", "We don't give the energy above the hull, which is in doubt."]}, "run_times": {"this_property": ["Our DFT code, r²SCAN single point with electric field gradients (16 atoms, 8×8×8 k-mesh): 2.3 min on 4 vCPUs (Intel Xeon).", "Our DFT code, r²SCAN single point with electric field gradients on a coarser k-mesh as a check (16 atoms, 6×6×6 k-mesh): 43 s on 4 vCPUs (Intel Xeon).", "Our DFT code, r²SCAN single point (16 atoms, 6×6×6 k-mesh): 58 s on 4 vCPUs (AMD EPYC).", "Together these used 16 vCPU-minutes."]}}